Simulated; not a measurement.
{"formula": "NaV(NH3)O3", "space_group": "P6_3", "property": "spin–orbit splittings at the band edges", "method": {"name": "r²SCAN with spin–orbit coupling", "program": "dft", "known_error": "In our tests on 11 semiconductors with no atom heavier than tellurium, r²SCAN's split-off energies were typically 5% under the measured ones (in Carrier and Wei, arXiv:cond-mat/0403409), while its gaps are usually too narrow, and its spin splittings have had only one test against measurement (Sakano et al., arXiv:1205.3005)."}, "notes": ["The bands, and so the gap, were made self-consistent with spin–orbit coupling, with no atom moved.", "Coordinates of k are in the reciprocal axes of the conventional cell.", "The remaining notes are on the crystal's structure and ground state.", "In a chromate or an alkali metal's vanadate, the gap in r²SCAN can be too wide, as four were by 15 to 23% in our tests."], "values": {"r²SCAN_gap_without_the_coupling_eV": 4.1, "r²SCAN_gap_with_the_coupling_eV": 4.1, "valence_top_at": "Γ", "conduction_bottom_at": "near k = (0.5, 0, 0.08)", "valence_spin_splitting_meV": 0, "valence_spin_splitting_coefficient_α_eV_Å": "under 0.05", "conduction_spin_splitting_meV": 1, "conduction_spin_splitting_coefficient_α_eV_Å": "under 0.05"}, "structure": {"cell": {"a": 5.979, "c": 6.181}, "sites": [["Na", "2a", 0, 0, 0], ["V", "2b", "1/3", "2/3", 0.1771], ["O", "6c", 0.1516, 0.3584, 0.251], ["N", "2b", "1/3", "2/3", 0.8503], ["H", "6c", 0.17, 0.6642, 0.7945]], "relaxed_in": "r²SCAN", "starting_structure": "a calculated one from the Open Quantum Materials Database"}, "ground_state": {"method": "r²SCAN", "program": "dft", "energy_above_hull_meV_per_atom": 9, "magnetic_order": "none"}, "notes_on_the_results": {"notes": ["Without the coupling, neither edge is a threefold level that lies clear of the other bands, so no split-off energy is given.", "Spins at the valence edge: the band's two branches lie within 1 meV of each other. Near Γ they have no splitting that is linear in k, or one with a coefficient under 0.05 eV Å.", "Spins at the conduction edge: the band's two branches lie within 1 meV of each other. Near M they have no splitting that is linear in k, or one with a coefficient under 0.05 eV Å. The fit gives about 0.011, which is too small to be resolved here."]}, "run_times": {"this_property": ["r²SCAN+SOC single point with band energies (18 atoms, 4×4×4 k-mesh, with a search for the band edges over many further k-points): 23 s on 16 vCPUs (Intel Xeon)."]}}